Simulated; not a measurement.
{"formula": "Na2Mg(CO3)2", "space_group": "R-3", "property": "the elastic constants, and the bulk, shear and Young's moduli", "method": {"name": "small strains, starting from the crystal as relaxed in BLYP", "program": "our DFT code", "run_in": "BLYP", "as_run": ["Our DFT code strained the relaxed crystal, in BLYP."], "by_quantity": ["bulk modulus: BLYP, Hill's mean"], "in_general": "The cell is strained slightly along each independent direction, its atoms are relaxed, and the elastic constants are read from the stresses, in the ground state's own method and magnetic order. The moduli are Hill's means for a dense polycrystal at 0 K. They say how a perfect crystal gives at first, and nothing of when it yields or breaks. Our DFT code, VASP or ABINIT gives the forces and stresses, and our own scripts fit the constants to them. Outside our DFT code they also relax the atoms, and they correct VASP's stress for its cutoff."}, "notes": ["Our DFT code strained the relaxed crystal, in BLYP."], "caution": "Some of these results are doubtful; see the notes after them.", "structure": {"cell": {"a": 5.01, "c": 16.849}, "sites": [["Na", "6c", 0, 0, 0.2007], ["Mg", "3a", 0, 0, 0], ["C", "6c", 0, 0, 0.4088], ["O", "18f", 0.0448, 0.4522, 0.2566]], "relaxed_in": "BLYP", "starting_structure": "a measured one from the Crystallography Open Database"}, "values": {"bulk_modulus_in_GPa": 58, "shear_modulus_in_GPa": 32, "Young's_modulus_in_GPa": 80}, "notes_on_the_results": {"notes": ["Elastic constants in GPa (atoms relaxed under strains of about 1%, x along a and y in the plane of a and b): C₁₁ = 157, C₁₂ = 41.5, C₁₃ = 18.5, C₃₃ = 84.8, C₄₄ = 16.1, C₁₄ = −11.0, C₁₅ = 3.1.", "A polycrystal, by Hill's mean: bulk modulus 58.3 GPa, shear modulus 31.7 GPa, Young's modulus 80.4 GPa, Poisson's ratio 0.27. The crystal is so anisotropic that the mean is only a rough guide, since Reuss's and Voigt's bounds put the shear modulus between 24.0 and 39.3 GPa."]}, "run_times": {"this_calculation": ["Our DFT code, BLYP relaxation in a fixed cell for the elastic constants, 4 runs (11 atoms, 196 k-points): from 7 s (5 steps) to 9 s (6 steps) on 16 vCPUs (AMD EPYC), summing to 32 s.", "Our DFT code, BLYP relaxation in a fixed cell for the elastic constants (11 atoms, 196 k-points, 4 steps): 9 s on 4 vCPUs (Intel Xeon).", "Together these used 9.1 vCPU-minutes."]}}